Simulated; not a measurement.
{"formula": "Cr2MnRu", "space_group": "P4mm", "property": "optical response and colour of a metal", "method": {"name": "r²SCAN", "program": "dft", "known_error": "In our tests on 21 metals, its reflectance near 633 nm missed the measured one by 4 percentage points in the median, but by 19 to 28 in copper, TiN and AuAl₂, and in an earlier test by 38 in VN."}, "notes": ["The spectrum is that of independent particles, without local fields or spin–orbit coupling. The free electrons' damping isn't calculated, but taken as 0.1 eV. The transitions between bands are smeared by 0.1 eV, and their lifetimes, which would smooth peaks and dips, are left out.", "A reflectance is a flat surface's at normal incidence, and the colour is that of its mirror reflection in daylight. They and ε are means over polarisations. The film is free-standing and has that mean ε, and the sunlight is AM1.5G. The sphere is far smaller than the wavelength, and a value for a range is a mean over photon energy. The dip is the lowest clear local minimum from 390 to 750 nm, and its place is only rough.", "These are the figures of the magnetic order that is given, and can change much with that order. The plasma energy and colour can be far off if the moments are false.", "The lowest plasmon is taken as the first energy at which ε₁ rises through zero with an ε₂ under 2, or under 5 if that zero is sharp. The strongest peak of energy loss can lie far higher. Over 8 eV ε₁ often grazes zero, so the plasmon can be many eV wide, and another zero could have counted. Its energy hasn't been tested against measurement.", "The remaining notes are on the crystal's structure and ground state.", "r²SCAN puts the magnetic metals Cr, Fe and Co too low in energy beside many of their compounds, so one that has been made can seem unstable, most of all where that element is among its competing phases.", "r²SCAN can give a metal moments that are too large, or that the real one lacks, and can choose the wrong order.", "r²SCAN's large moments on Cr made several metals' volumes over 5% too large in our tests."], "values": {"unscreened_plasma_energy_of_free_electrons_eV": 2.25, "least_unscreened_plasma_energy_over_polarisations_eV": 1.88, "polarisation_of_plasmon_and_onset": "across c", "lowest_plasmon_eV": 19.51, "interband_onset_eV": null, "reflectance_percent": {"450 nm": 58, "550 nm": 57, "633 nm": 53, "650 nm": 53}, "permittivity_at_633_nm": {"ε1": 15, "ε2": 26}, "dip_in_reflectance": {"wavelength_nm": 650, "reflectance_percent": 53}, "interband_ε2": {"0.5 eV": 46, "0.75 eV": 44, "1 eV": 34, "1.25 eV": 28, "1.5 eV": 29, "2 eV": 26, "3 eV": 27, "5 eV": 11}, "colour_CIELAB": {"L*": 80, "a*": -3, "b*": -2, "C*": 3}, "sunlight_absorbed_by_an_opaque_piece_percent": 43, "daylight_through_a_10_nm_film_percent": 13, "width_of_hyperbolic_range_eV": 0.0, "absorption_of_a_small_sphere_in_water_um2_per_um3": {"400 to 700 nm": 7.8, "700 to 1350 nm": 3.5}, "mean_interband_ε2_from_800_to_2500_nm": 35}, "structure": {"cell": {"a": 2.992, "c": 6.006}, "sites": [["Cr", "1a", 0, 0, 0], ["Cr", "1b", 0.5, 0.5, 0.249], ["Mn", "1a", 0, 0, 0.497], ["Ru", "1b", 0.5, 0.5, 0.7573]], "relaxed_in": "r²SCAN", "starting_structure": "a calculated one from the Alexandria database"}, "ground_state": {"method": "r²SCAN", "program": "dft", "energy_above_hull_meV_per_atom": 83, "magnetic_order": "ferrimagnetic"}, "notes_on_the_results": {"notes": ["The free electrons' plasma energy is 2.25 eV (2.4 across c and 1.9 along c). The plasmon is given for light polarised across c, where the crystal conducts best. That polarisation's ε₁ first rises through zero at 0.31 eV, but with an ε₂ of 94 that is too damped to count as a plasmon. The lowest zero that is sharp, or has little loss, is the plasmon at 19.51 eV.", "Up to 8 eV, the mean ε₂ of the transitions between bands has a local peak of 34 at 2.4 eV. For light polarised across c, the ε₂ of the transitions between bands is already over 1 at 0.3 eV, the lowest energy that is looked at, so no onset is given. A clear window, in which it stays under 1 just above the plasmon, is looked for only where the plasmon lies under 5 eV.", "The absorption of a small sphere of it in water has no strong, clear peak between 0.5 and 5 eV, but rises to 41 μm² per μm³ by 5 eV. The sphere's plasmon needs ε₁ near −3.5 and a small ε₂.", "From 2.97 eV to 3.20 eV, ε₁ is negative for one polarisation and positive for another. But to count as hyperbolic it has to be larger in size than ε₂ in both, and no such range is 0.05 eV wide. Within that stretch it comes nearest at 3.07 eV, where ε is −2.4 + 26i across c and 2.4 + 28i along c."]}, "run_times": {"this_property": ["r²SCAN single point with independent-particle optics (4 atoms, 3,872 k-points, 968-point k-mesh for the optics, 70 bands, k·p interpolation between the k-points, spin-polarised): 3.2 min on 4 vCPUs (Intel Xeon)."]}}